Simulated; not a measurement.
{"defect": "interstitial H", "place": "7.3 Å into the bixbyite In₂O₃ from interface 1, bixbyite In₂O₃(001) under amorphous Al₂O₃", "stack": "amorphous Al₂O₃ on bixbyite In₂O₃(001)", "series": ["interstitial H in a stack of amorphous Al₂O₃ on bixbyite In₂O₃(001), by its depth at interface 2, bixbyite In₂O₃(001) over amorphous Al₂O₃"], "model": "The clean cell has 230 atoms and is 10.2 × 10.2 Å in the plane. It repeats 15 Å of bixbyite In₂O₃ and 12 Å of amorphous Al₂O₃, with no vacuum. The periodic stack has 15 Å of bixbyite In₂O₃(001), at its own lattice, and 12 Å of amorphous Al₂O₃, with two abrupt interfaces and no hydrogen. The glass was melted and quenched between the crystal's faces, with springs to keep the crystal whole, on the learned potential NEP89, and then annealed on the learned potential PET-MAD, while a restraint kept the layers from polarising along the normal. This one was chosen from 8 that r²SCAN relaxed, by their energies, gaps, built-in fields and odd coordinations. r²SCAN aged it by keeping whichever of 140 local disturbances lowered it, and relaxed its atoms and its period. It is one model of many possible local structures. The disorder of so small a cell leaves a built-in field of about 0.5 V/nm in the film, in HSE06, which shifts its levels with depth.", "method": "Plane-wave PAW DFT in our DFT code, with waves that fade out about a cutoff of 510 eV and end at 561, the one k-point (¼, ¼, ¼) and 0.01 eV of Gaussian smearing. The meta-GGA r²SCAN and the screened hybrid HSE06 each relaxed all the atoms, at a fixed lattice. The learned potential PET-MAD, which knows no charge, relaxed 70 starts near this site and proposed 24 forms. Rough neutral single points, and then the relaxed states' orbitals, suggested which charges could be stable with the Fermi level between about 0.0 and 2.8 eV on HSE06's scale below. No charge past ±4 was tried, nor past ±2 in a cell that differs from the clean one only by an O atom or an added H. r²SCAN relaxed the likeliest forms, and some that were built by rule, with the charge +1, 0 or −1. In each charge that it held, it also relaxed any new form among the lowest two that another learned potential found from those forms and 32 or more distortions. That search had two rounds, whose starts and forms are counted together, repeats included. The second had more and other distortions, and handed up to twice as many forms to r²SCAN. HSE06 relaxed the lowest of them and further starts, with the charge +1, 0 or −1. Each charge's lowest state was then solved again, in every functional, with a free spin and a search for lower electronic states. A charge counts only if it stays at the defect. Its periodic images are removed by this study's own solution of Komsa and Pasquarello's model, with a Gaussian charge and a fitted dipole between layers of calculated permittivity, lined up at the far atoms. As a check, HSE06 relaxed each state again in a cell of twice the area, without that search. A layer's band edges are calculated apart, in the same functional on a k-mesh, and lined up by the potential at its inner atoms. They are the bulk material's, and lack a thin layer's confinement, though a monolayer's are those of the lone sheet. A crystal's have r²SCAN's shift from spin–orbit coupling, which nothing else has, and a glass's lie in the tails of its bands. No energy has vibrations or temperature.", "known_errors": "Against 10 measured levels of dangling bonds at Si and SiC under SiO₂, HSE06 was 0.58 eV off on average (28% of the gap). That failed our check, as it did no better between like cases than predicting no change. On Si its +1/0 levels were on average 0.31 eV too low (28%), and its 0/−1 levels 0.13 eV too high (12%). On SiC those of a C adatom over a second-layer C, which may not be the measured centre, were 2.01 eV too high (62%). Against 46 measured levels of main-group defects in bulk crystals, placed in the middle of such stacks' channels, HSE06 gave a value for 43, and was 0.13 eV off on average (7% of the gap). That missed our marks, but beat predicting no change between like cases. Against 24 measured levels of transition metals placed likewise, HSE06 was 0.18 eV off on average (13% of the gap). That passed our check. Against 9 measured levels in insulators, which are less surely assigned, HSE06 gave a value for 7, and was 0.54 eV off on average (8% of the insulator's calculated gap), mostly too low. That missed our marks, but beat predicting no change between like cases. Against 36 measured valence offsets at insulators, HSE06 was 0.73 eV off on average (36% of their size), mostly too low. That missed our marks, but beat predicting no change between like cases. HSE06's isotropic hyperfine couplings were a median of 22% from 9 measured ones. That missed our marks, but beat predicting no change between like cases. A 4×4 k-mesh moved r²SCAN's formation energies of seven defects by up to 0.03 eV (about 1%) in a stack on Si that is 12 Å wide, and a Si vacancy's by 0.18 eV (about 5%) in one of 11 Å. The search for forms had one round unless the method says two, and it can miss a lower one, above all in a glass. After one round, a harder search put some charge over 0.1 eV lower in r²SCAN in 18 of 70 random defects, by 0.55 eV on average (19% of those formation energies) and up to 1.3. After two, a third round did so in 8 of 50 others, by 0.47 eV on average (23% of those formation energies) and up to 1.0. A state with fewer than two unpaired electrons had our DFT code's light search for lower electronic states, and its standard one lowered none of 180 such states. In 139 defects, VASP's r²SCAN levels on the same structures differed by 0.02 eV on average (0.8% of the first layer's HSE06 gap).", "notes": ["In charge +1 it lies 6.4 Å into the bixbyite In₂O₃ from interface 2, bixbyite In₂O₃(001) over amorphous Al₂O₃.", "At a level outside the gap of bixbyite In₂O₃, one of the two charges would in time give its carrier to those bands. It stays at the defect here, since this thin cell's gap is wider or its own atoms hold it."], "conventions": "Edges, levels and orbitals count from each functional's own valence edge of bixbyite In₂O₃, where that layer comes nearest to the defect. A formation energy has the Fermi level there, and exchanges atoms with H₂ molecules. Atoms keep their numbers in the clean stack. The near atoms' places count from the defect's centre, with z across the layers. Each is at its periodic image nearest that, so a bond may cross the cell's edge. An IAO charge is an atom's charge in our DFT code's intrinsic atomic orbitals. A distortion includes any shift of whole layers against each other, which so small a cell can exaggerate.", "band_edges_eV": {"HSE06": {"bixbyite In₂O₃": {"valence": 0.0, "conduction": 2.6}, "amorphous Al₂O₃": {"valence": -0.1, "conduction": 5.34}}, "HISS": {"bixbyite In₂O₃": {"valence": 0.0, "conduction": 3.55}, "amorphous Al₂O₃": {"valence": -0.18, "conduction": 6.33}}, "TASK": {"bixbyite In₂O₃": {"valence": 0.0, "conduction": 2.67}, "amorphous Al₂O₃": {"valence": -0.06, "conduction": 6.06}}, "r²SCAN": {"bixbyite In₂O₃": {"valence": 0.0, "conduction": 1.67}, "amorphous Al₂O₃": {"valence": 0.02, "conduction": 4.39}}, "G₀W₀ from HSE06, in the bulk crystal, on HSE06's scale, with no like correction to the defect's levels": {"known_error": "G₀W₀'s edges aren't shown to be better than the hybrids'. It has no vertex terms or vibrations, its gap of Si is 1.41 eV, or 26% over the 1.12 measured at room temperature, and a start from r²SCAN made seven crystals' gaps 6 to 15% narrower.", "bixbyite In₂O₃": {"valence": -0.86, "conduction": 2.54}}}, "lowest held charges as the Fermi level rises through the gap of bixbyite In₂O₃": {"HSE06": ["+1"], "HISS": ["+1"], "TASK": ["+1"], "r²SCAN": ["+1"]}, "charge_transition_levels": [{"charges": "+1/0", "eV": {"HSE06": 5.33, "HISS": 5.98, "TASK": 4.85, "r²SCAN": 4.41}, "against bixbyite In₂O₃": {"over the conduction edge": ["HSE06", "HISS", "TASK", "r²SCAN"]}, "in_HSE06": {"both_charges_can_be_the_lowest": false, "mass_weighted_distortion_angstrom_root_u": 7.4, "note": "The two charges differ in their bonds, so the distortion and any relaxation energy include that rebonding, which may have a barrier.", "from the edges of bixbyite In₂O₃, eV": {"over_valence": 5.33, "under_conduction": -2.72}, "from the edges of amorphous Al₂O₃, eV": {"over_valence": 5.42, "under_conduction": 0.02}, "at the fixed atoms of charge 0": {"relaxation_energy_eV": 4.99}, "eV in a cell of twice the area": 5.29}}, {"charges": "+1/−1", "eV": {"HSE06": 3.79, "HISS": 4.4, "TASK": 3.25, "r²SCAN": 3.01}, "against bixbyite In₂O₃": {"over the conduction edge": ["HSE06", "HISS", "TASK", "r²SCAN"]}, "in_HSE06": {"both_charges_can_be_the_lowest": true, "mass_weighted_distortion_angstrom_root_u": 9.0, "note": "The two charges differ in their bonds, so the distortion and any relaxation energy include that rebonding, which may have a barrier.", "from the edges of bixbyite In₂O₃, eV": {"over_valence": 3.79, "under_conduction": -1.19}, "from the edges of amorphous Al₂O₃, eV": {"over_valence": 3.89, "under_conduction": 1.55}, "eV in a cell of twice the area": 3.77}}, {"charges": "0/−1", "eV": {"HSE06": 2.26, "HISS": 2.81, "TASK": 1.64, "r²SCAN": 1.62}, "against bixbyite In₂O₃": {"in the gap": ["HSE06", "HISS", "TASK", "r²SCAN"]}, "in_HSE06": {"both_charges_can_be_the_lowest": false, "mass_weighted_distortion_angstrom_root_u": 4.0, "note": "The two charges differ in their bonds, so the distortion and any relaxation energy include that rebonding, which may have a barrier.", "from the edges of bixbyite In₂O₃, eV": {"over_valence": 2.26, "under_conduction": 0.34}, "from the edges of amorphous Al₂O₃, eV": {"over_valence": 2.36, "under_conduction": 3.08}, "at the fixed atoms of charge 0": {"vertical_level_eV": 3.31, "relaxation_energy_eV": 1.05}, "at the fixed atoms of charge −1": {"vertical_level_eV": 1.13, "relaxation_energy_eV": 1.13}, "eV in a cell of twice the area": 2.25}}], "U = E(q+1) + E(q−1) − 2E(q), in eV, by q": {"0": {"HSE06": -3.06, "HISS": -3.17, "TASK": -3.21, "r²SCAN": -2.79}}, "charge_states": [{"charge": "+1", "formation_energy_eV": {"HSE06": -2.72, "HISS": -3.31, "r²SCAN": -1.96}, "in_HSE06": {"net_spin_moment_mu_B": 0, "atoms": [{"atom": "H231", "bonds_angstrom": {"O57": 0.981}, "iao_charge": 0.37}, {"atom": "In25", "bonds_angstrom": {"O72": 2.076, "O71": 2.095, "O56": 2.165, "O55": 2.167, "O59": 2.206}, "iao_charge": 1.24, "iao_charge_in_the_clean_stack": 1.22}, {"atom": "O57", "bonds_angstrom": {"H231": 0.981, "In24": 2.27, "In18": 2.272, "In27": 2.315}, "bond_angles_degrees": [77.4, 95.7, 97.3, 99.5, 129.1, 131.3], "iao_charge": -0.76, "iao_charge_in_the_clean_stack": -0.82}, {"atom": "Al128", "bonds_angstrom": {"O221": 1.755, "O213": 1.791, "O196": 1.809, "O228": 1.821}, "bond_angles_degrees": [94.2, 95.0, 101.2, 105.4, 126.1, 138.7], "iao_charge": 1.36, "iao_charge_in_the_clean_stack": 1.32}, {"atom": "O204", "bonds_angstrom": {"Al150": 1.795, "Al157": 1.895, "Al139": 2.024}, "bond_angles_degrees": [91.7, 96.6, 163.0], "iao_charge": -0.89, "iao_charge_in_the_clean_stack": -0.88}, {"atom": "Al133", "bonds_angstrom": {"O180": 1.876, "O217": 1.88, "O210": 1.918, "O221": 1.97, "O165": 1.975, "O230": 2.171}, "iao_charge": 1.32, "iao_charge_in_the_clean_stack": 1.32}, {"atom": "O196", "bonds_angstrom": {"Al158": 1.769, "Al128": 1.809, "Al150": 2.066}, "bond_angles_degrees": [97.9, 118.4, 143.7], "iao_charge": -0.89, "iao_charge_in_the_clean_stack": -0.88}], "new_bonds_angstrom": {"O57–H231": 0.98, "Al133–O230": 2.17, "Al139–O204": 2.02}, "broken_bonds_angstrom": {"In25–O57": 2.64, "Al128–O204": 2.72, "Al133–O196": 2.91}, "largest_move_of_a_host_atom_angstrom": {"within 5 Å": 0.32, "beyond": 0.53}, "included_correction_for_periodic_images_eV": 0.04, "near_atoms_angstrom": {"H231": [1.24, 0.63, -1.27], "O57": [1.94, 0.27, -0.68], "O68": [-0.17, 0.5, 2.24], "O49": [-0.55, -2.23, -0.17], "In32": [-1.51, -1.08, 1.4], "In27": [1.36, 1.55, 1.16], "O63": [-0.03, 0.08, -2.37], "O53": [-0.16, 2.42, -0.03], "In24": [1.0, -1.6, -1.56], "O52": [-2.5, 0.03, -0.12], "In22": [-1.52, 1.46, -1.49], "O71": [2.61, 0.06, 2.13], "O55": [2.24, -2.57, -0.07], "O83": [-0.09, -2.24, 2.6], "In29": [0.69, -3.61, 1.06], "In34": [1.01, -0.71, 3.62], "In25": [3.64, -1.14, 0.76], "In18": [3.66, 1.51, -1.48], "O56": [4.86, 0.45, -0.05], "O59": [5.01, -2.3, -0.51], "O72": [4.58, -2.21, 2.27], "Al139": [-1.77, 3.52, -9.25], "O180": [-1.15, 4.98, 9.9], "O217": [0.01, -3.19, 11.23], "Al157": [-2.29, 1.56, -11.36], "O204": [-1.39, 3.22, -11.21], "O228": [-1.81, -4.1, -11.52], "Al158": [-3.08, 2.34, 11.77], "O210": [0.03, 3.34, 12.01], "Al133": [-0.38, -4.99, 11.61], "O230": [1.78, -4.9, 11.53], "Al150": [-0.55, 2.97, -12.78], "O221": [-1.97, -4.15, 12.42], "O196": [-2.35, 3.47, 12.92], "O213": [-4.32, 4.93, -12.33], "Al128": [-2.6, 5.06, -12.82], "O165": [0.21, -5.05, -13.08]}}, "change of HSE06's formation energy in a cell of twice the area, eV": 0.04, "higher_forms_without_the_electronic_search": {"r²SCAN": [{"eV_higher": 0.31, "net_spin_moment_mu_B": 0, "new_bonds_angstrom": {"O57–H231": 0.99, "Al133–O230": 2.15, "Al139–O204": 2.01}, "broken_bonds_angstrom": {"In27–O57": 3.09, "Al128–O204": 2.79, "Al133–O196": 2.93}}, {"eV_higher": 0.49, "net_spin_moment_mu_B": 0, "new_bonds_angstrom": {"O53–H231": 0.98}, "broken_bonds_angstrom": {"In26–O53": 3.0}}, {"eV_higher": 0.68, "net_spin_moment_mu_B": 0, "new_bonds_angstrom": {"In3–O212": 2.49, "O57–H231": 0.97, "Al133–O230": 2.16, "Al139–O204": 2.0}, "broken_bonds_angstrom": {"In18–O57": 2.64, "Al128–O204": 2.79, "Al133–O196": 2.93}}]}}, {"charge": "0", "formation_energy_eV": {"HSE06": 2.61, "HISS": 2.67, "r²SCAN": 2.45}, "in_HSE06": {"net_spin_moment_mu_B": 1, "atoms": [{"atom": "H231", "bonds_angstrom": {}, "iao_charge": 0.06}], "largest_move_of_a_host_atom_angstrom": {"within 5 Å": 0.05, "beyond": 0.02}, "hirshfeld_spins": {"H231": 0.45, "O57": 0.08, "O49": 0.07}, "hyperfine_couplings_MHz": [{"atom": "H231", "isotope": "H-1", "isotropic": 1228.0, "principal_values": [1227.2, 1227.6, 1229.1]}, {"atom": "In32", "isotope": "In-115", "isotropic": -149.2, "principal_values": [-152.1, -150.9, -144.7]}, {"atom": "O57", "isotope": "O-17", "isotropic": -36.6, "principal_values": [-63.0, -23.5, -23.4]}, {"atom": "O49", "isotope": "O-17", "isotropic": -33.5, "principal_values": [-57.3, -21.6, -21.6]}], "localised_orbitals": [{"eV": 0.36, "spin": "up", "filling": 1.0, "share_on_the_near_atoms": 0.76, "largest_shares": {"H231": 0.32, "O57": 0.11, "O49": 0.09, "O68": 0.08}}, {"eV": 3.14, "spin": "down", "filling": 0.0, "share_on_the_near_atoms": 0.59, "largest_shares": {"H231": 0.28, "O57": 0.05, "O49": 0.04}}], "included_correction_for_periodic_images_eV": 0.0, "near_atoms_angstrom": {"H231": [0.0, 0.0, 0.0], "O57": [2.21, 0.11, -0.54], "In27": [1.41, 1.46, 1.08], "O49": [-0.55, -2.24, -0.16], "In32": [-1.49, -1.08, 1.41], "In24": [1.06, -1.45, -1.5], "O68": [-0.15, 0.51, 2.28], "O53": [-0.14, 2.43, -0.02], "O63": [-0.07, 0.08, -2.44], "O52": [-2.47, 0.03, -0.11], "In22": [-1.48, 1.45, -1.47], "O71": [2.62, 0.04, 2.23], "O83": [-0.09, -2.24, 2.61], "O55": [2.23, -2.65, -0.08], "In25": [3.59, -1.08, 0.7], "In29": [0.69, -3.61, 1.05], "In34": [1.02, -0.71, 3.63]}}, "change of HSE06's formation energy in a cell of twice the area, eV": 0.0}, {"charge": "−1", "formation_energy_eV": {"HSE06": 4.87, "HISS": 5.48, "r²SCAN": 4.07}, "in_HSE06": {"net_spin_moment_mu_B": 0, "atoms": [{"atom": "H231", "bonds_angstrom": {"In27": 2.054, "In32": 2.067}, "bond_angles_degrees": [120.0], "iao_charge": -0.25}], "new_bonds_angstrom": {"In27–H231": 2.05, "In32–H231": 2.07}, "largest_move_of_a_host_atom_angstrom": {"within 5 Å": 0.23, "beyond": 0.1}, "localised_orbitals": [{"eV": 1.51, "spin": "both", "filling": 1.0, "share_on_the_near_atoms": 0.84, "largest_shares": {"H231": 0.4, "O57": 0.1, "O68": 0.09, "O49": 0.09}}], "included_correction_for_periodic_images_eV": 0.06, "near_atoms_angstrom": {"H231": [0.16, -0.16, 0.21], "In27": [1.34, 1.32, 1.01], "In32": [-1.35, -1.0, 1.35], "In24": [1.0, -1.39, -1.37], "O57": [2.35, 0.08, -0.62], "O53": [-0.15, 2.44, -0.02], "O49": [-0.6, -2.37, -0.16], "O63": [-0.06, 0.08, -2.47], "O52": [-2.47, 0.02, -0.13], "In22": [-1.45, 1.42, -1.44], "O68": [-0.14, 0.57, 2.45], "O83": [-0.06, -2.23, 2.61], "O71": [2.62, 0.01, 2.22], "O55": [2.23, -2.66, -0.06], "In25": [3.62, -1.08, 0.68], "In29": [0.68, -3.64, 1.04], "In34": [1.03, -0.71, 3.66]}}, "change of HSE06's formation energy in a cell of twice the area, eV": -0.02, "higher_forms_without_the_electronic_search": {"r²SCAN": [{"eV_higher": 0.03, "net_spin_moment_mu_B": 0, "new_bonds_angstrom": {"In13–H231": 2.01, "In24–H231": 2.06}}, {"eV_higher": 1.16, "net_spin_moment_mu_B": 0, "new_bonds_angstrom": {"In25–H231": 1.9}}]}}], "agreement_of_the_functionals": {"formation_energies_of_one_sign": "3 of 3"}, "run_times": ["r²SCAN relaxation in our DFT code, 30 runs (230 to 231 atoms): 73 to 447 s each on 16 vCPUs (AMD EPYC, AMD EPYC 9755, Intel Xeon, Intel Xeon 6975P-C).", "search of the defect's forms with the learned potential PET-MAD, 2 runs (231 atoms): 161 to 211 s each on 16 vCPUs (AMD EPYC).", "r²SCAN single point with a search for lower states in our DFT code, 4 runs (230 to 231 atoms): 100 to 179 s each on 16 vCPUs (AMD EPYC, Intel Xeon, Intel Xeon 6975P-C).", "r²SCAN rough single points on the proposed forms in our DFT code, 3 runs (231 atoms): 62 to 126 s each on 16 vCPUs (AMD EPYC).", "relaxations with a learned potential, and not DFT, 6 runs (231 atoms): 7 to 14 s each on one shared H100.", "HSE06 relaxation in our DFT code, 4 runs (230 to 231 atoms): 186 to 685 s each on 16 vCPUs (AMD EPYC, Intel Xeon).", "HSE06 single point with a search for lower states in our DFT code, 7 runs (230 to 231 atoms): 371 to 2,147 s each on 32 vCPUs (AMD EPYC).", "HISS single point with a search for lower states in our DFT code, 4 runs (230 to 231 atoms): 462 to 665 s each on 32 vCPUs (AMD EPYC, Intel Xeon).", "TASK single point with a search for lower states in our DFT code, 4 runs (230 to 231 atoms): 94 to 201 s each on 16 vCPUs (AMD EPYC, AMD EPYC 9755, Intel Xeon 6975P-C).", "HSE06 relaxation in our DFT code (460 atoms): 26 s on one H200.", "HSE06 relaxation in our DFT code, 3 runs (461 atoms): 32 to 52 s each on one H100."]}